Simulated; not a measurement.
{"formula": "Y3AlSe6", "space_group": "Cmc2_1", "property": "infrared spectrum", "method": {"name": "r²SCAN+rVV10, from the harmonic vibrations at Γ and the Born charges, with the response to a field in r²SCAN", "program": "dft", "known_error": "In our tests of r²SCAN on 200 measured infrared and Raman lines of 41 crystals, half of the frequencies were within 1.6% and nine in ten within 7%, soft ones worst, but no intensity was compared with a measurement."}, "notes": ["By symmetry, the optical modes are 13A2, seen in Raman spectra alone; and 16A1 + 12B1 + 16B2, seen in both Raman and infrared spectra.", "Only a few kinds of bond are examined in naming a mode's motion, so it may also stretch others.", "The lines are at their harmonic, transverse frequencies. Stability away from Γ wasn't calculated. Intensities are areas, averaged over directions and for a mole of the formula as it's written. A relative one has the largest as 100, and is null where symmetry forbids the line. Brackets give the direction of the field that is absorbed. Only the main shares of the kinetic energy are given.", "The remaining notes are on the crystal's structure and ground state.", "The gap in r²SCAN+rVV10 is typically 20 to 30% too narrow, by our tests."], "caution": "Some of these results are doubtful; see the notes after them.", "structure": {"cell": {"a": 11.152, "b": 13.795, "c": 6.698}, "sites": [["Y", "4a", 0, 0.0969, 0], ["Y", "8b", 0.183, 0.4014, 0.0986], ["Al", "4a", 0, 0.2973, 0.6368], ["Se", "4a", 0, 0.2813, 0.2836], ["Se", "4a", 0, 0.4585, 0.7785], ["Se", "8b", 0.1633, 0.0344, 0.2978], ["Se", "8b", 0.1668, 0.2321, 0.813]], "relaxed_in": "r²SCAN+rVV10", "starting_structure": "a calculated one from the Alexandria database"}, "values": {"infrared_active_lines": 44, "strongest_line_cm-1": 379, "its_intensity_km_per_mol": 396, "total_intensity_km_per_mol": 3260, "highest_polar_longitudinal_frequency_cm-1": 397, "lines": [{"frequency_cm-1": 64, "symmetry": "A1 (∥ c)", "relative_intensity": 0, "raman_active": true, "kinetic_energy": "Se 66%, Y 34%"}, {"frequency_cm-1": 70, "symmetry": "A2", "relative_intensity": null, "raman_active": true, "kinetic_energy": "Se 55%, Y 42%"}, {"frequency_cm-1": 71, "symmetry": "B1 (∥ a)", "relative_intensity": 0, "raman_active": true, "kinetic_energy": "Y 52%, Se 48%"}, {"frequency_cm-1": 73, "symmetry": "B2 (∥ b)", "relative_intensity": 0, "raman_active": true, "kinetic_energy": "Se 55%, Y 42%"}, {"frequency_cm-1": 75, "symmetry": "A2", "relative_intensity": null, "raman_active": true, "kinetic_energy": "Se 55%, Y 44%"}, {"frequency_cm-1": 81, "symmetry": "A1 (∥ c)", "relative_intensity": 0, "raman_active": true, "kinetic_energy": "Se 69%, Y 26%"}, {"frequency_cm-1": 83, "symmetry": "B1 (∥ a)", "relative_intensity": 0, "raman_active": true, "kinetic_energy": "Se 51%, Y 47%"}, {"frequency_cm-1": 85, "symmetry": "A2", "relative_intensity": null, "raman_active": true, "kinetic_energy": "Se 75%, Y 16%"}, {"frequency_cm-1": 88, "symmetry": "A1 (∥ c)", "relative_intensity": 3, "raman_active": true, "kinetic_energy": "Se 64%, Y 31%"}, {"frequency_cm-1": 94, "symmetry": "B2 (∥ b)", "relative_intensity": 1, "raman_active": true, "kinetic_energy": "Se 64%, Y 29%"}, {"frequency_cm-1": 96, "symmetry": "A2", "relative_intensity": null, "raman_active": true, "kinetic_energy": "Se 64%, Y 36%"}, {"frequency_cm-1": 96, "symmetry": "B1 (∥ a)", "relative_intensity": 2, "raman_active": true, "kinetic_energy": "Se 80%"}, {"frequency_cm-1": 100, "symmetry": "B2 (∥ b)", "relative_intensity": 3, "raman_active": true, "kinetic_energy": "Y 53%, Se 43%"}, {"frequency_cm-1": 104, "symmetry": "A1 (∥ c)", "relative_intensity": 6, "raman_active": true, "kinetic_energy": "Se 65%, Y 29%"}, {"frequency_cm-1": 108, "symmetry": "B2 (∥ b)", "relative_intensity": 3, "raman_active": true, "kinetic_energy": "Se 60%, Y 40%"}, {"frequency_cm-1": 114, "symmetry": "A1 (∥ c)", "relative_intensity": 2, "raman_active": true, "kinetic_energy": "Se 86%"}, {"frequency_cm-1": 115, "symmetry": "A2", "relative_intensity": null, "raman_active": true, "kinetic_energy": "Y 53%, Se 46%"}, {"frequency_cm-1": 118, "symmetry": "B1 (∥ a)", "relative_intensity": 16, "raman_active": true, "kinetic_energy": "Se 82%, Y 18%"}, {"frequency_cm-1": 119, "symmetry": "B2 (∥ b)", "relative_intensity": 5, "raman_active": true, "kinetic_energy": "Se 71%, Y 20%"}, {"frequency_cm-1": 120, "symmetry": "B1 (∥ a)", "relative_intensity": 3, "raman_active": true, "kinetic_energy": "Se 92%"}, {"frequency_cm-1": 123, "symmetry": "A2", "relative_intensity": null, "raman_active": true, "kinetic_energy": "Se 75%, Y 22%", "motion": "turns AlSe₄ groups"}, {"frequency_cm-1": 126, "symmetry": "A1 (∥ c)", "relative_intensity": 0, "raman_active": true, "kinetic_energy": "Se 69%, Y 25%"}, {"frequency_cm-1": 135, "symmetry": "B1 (∥ a)", "relative_intensity": 0, "raman_active": true, "kinetic_energy": "Se 96%", "motion": "bends AlSe₄ groups"}, {"frequency_cm-1": 136, "symmetry": "A2", "relative_intensity": null, "raman_active": true, "kinetic_energy": "Se 79%, Y 21%", "motion": "turns AlSe₄ groups"}, {"frequency_cm-1": 143, "symmetry": "A2", "relative_intensity": null, "raman_active": true, "kinetic_energy": "Se 92%"}, {"frequency_cm-1": 146, "symmetry": "A1 (∥ c)", "relative_intensity": 7, "raman_active": true, "kinetic_energy": "Se 59%, Y 38%"}, {"frequency_cm-1": 150, "symmetry": "B2 (∥ b)", "relative_intensity": 18, "raman_active": true, "kinetic_energy": "Se 86%", "motion": "stretches Y–Se"}, {"frequency_cm-1": 150, "symmetry": "B1 (∥ a)", "relative_intensity": 24, "raman_active": true, "kinetic_energy": "Se 71%, Y 29%", "motion": "stretches Y–Se"}, {"frequency_cm-1": 154, "symmetry": "A2", "relative_intensity": null, "raman_active": true, "kinetic_energy": "Se 53%, Y 47%", "motion": "stretches Y–Se"}, {"frequency_cm-1": 157, "symmetry": "B1 (∥ a)", "relative_intensity": 50, "raman_active": true, "kinetic_energy": "Se 51%, Y 49%", "motion": "stretches Y–Se"}, {"frequency_cm-1": 157, "symmetry": "A1 (∥ c)", "relative_intensity": 25, "raman_active": true, "kinetic_energy": "Y 53%, Se 46%", "motion": "stretches Y–Se"}, {"frequency_cm-1": 158, "symmetry": "B2 (∥ b)", "relative_intensity": 14, "raman_active": true, "kinetic_energy": "Se 75%, Y 24%", "motion": "stretches Y–Se"}, {"frequency_cm-1": 158, "symmetry": "A1 (∥ c)", "relative_intensity": 30, "raman_active": true, "kinetic_energy": "Se 75%, Y 23%"}, {"frequency_cm-1": 162, "symmetry": "B2 (∥ b)", "relative_intensity": 1, "raman_active": true, "kinetic_energy": "Se 87%", "motion": "bends AlSe₄ groups"}, {"frequency_cm-1": 167, "symmetry": "A1 (∥ c)", "relative_intensity": 7, "raman_active": true, "kinetic_energy": "Se 60%, Y 39%", "motion": "stretches Y–Se"}, {"frequency_cm-1": 167, "symmetry": "B2 (∥ b)", "relative_intensity": 49, "raman_active": true, "kinetic_energy": "Se 56%, Y 44%", "motion": "stretches Y–Se"}, {"frequency_cm-1": 171, "symmetry": "A2", "relative_intensity": null, "raman_active": true, "kinetic_energy": "Y 55%, Se 45%", "motion": "stretches Y–Se"}, {"frequency_cm-1": 174, "symmetry": "B2 (∥ b)", "relative_intensity": 55, "raman_active": true, "kinetic_energy": "Y 56%, Se 44%", "motion": "stretches Y–Se"}, {"frequency_cm-1": 174, "symmetry": "B1 (∥ a)", "relative_intensity": 7, "raman_active": true, "kinetic_energy": "Se 64%, Y 34%", "motion": "stretches Y–Se"}, {"frequency_cm-1": 176, "symmetry": "A1 (∥ c)", "relative_intensity": 12, "raman_active": true, "kinetic_energy": "Se 69%, Y 30%", "motion": "stretches Y–Se"}, {"frequency_cm-1": 177, "symmetry": "A2", "relative_intensity": null, "raman_active": true, "kinetic_energy": "Se 64%, Y 34%", "motion": "stretches Y–Se"}, {"frequency_cm-1": 182, "symmetry": "B2 (∥ b)", "relative_intensity": 2, "raman_active": true, "kinetic_energy": "Se 60%, Y 38%", "motion": "stretches Y–Se"}, {"frequency_cm-1": 192, "symmetry": "B1 (∥ a)", "relative_intensity": 91, "raman_active": true, "kinetic_energy": "Y 61%, Se 38%", "motion": "stretches Y–Se"}, {"frequency_cm-1": 193, "symmetry": "A1 (∥ c)", "relative_intensity": 61, "raman_active": true, "kinetic_energy": "Y 57%, Se 42%", "motion": "stretches Y–Se"}, {"frequency_cm-1": 199, "symmetry": "B2 (∥ b)", "relative_intensity": 22, "raman_active": true, "kinetic_energy": "Y 54%, Se 46%", "motion": "stretches Y–Se"}, {"frequency_cm-1": 206, "symmetry": "B1 (∥ a)", "relative_intensity": 26, "raman_active": true, "kinetic_energy": "Y 54%, Se 45%", "motion": "stretches Y–Se"}, {"frequency_cm-1": 210, "symmetry": "B2 (∥ b)", "relative_intensity": 3, "raman_active": true, "kinetic_energy": "Se 85%", "motion": "stretches Al–Se symmetrically"}, {"frequency_cm-1": 210, "symmetry": "A1 (∥ c)", "relative_intensity": 0, "raman_active": true, "kinetic_energy": "Se 86%", "motion": "stretches Al–Se symmetrically"}, {"frequency_cm-1": 215, "symmetry": "A2", "relative_intensity": null, "raman_active": true, "kinetic_energy": "Se 77%, Y 23%", "motion": "stretches Y–Se"}, {"frequency_cm-1": 225, "symmetry": "B2 (∥ b)", "relative_intensity": 0, "raman_active": true, "kinetic_energy": "Se 73%, Y 27%", "motion": "stretches Y–Se"}, {"frequency_cm-1": 228, "symmetry": "A1 (∥ c)", "relative_intensity": 42, "raman_active": true, "kinetic_energy": "Y 51%, Se 49%", "motion": "stretches Y–Se"}, {"frequency_cm-1": 328, "symmetry": "B2 (∥ b)", "relative_intensity": 63, "raman_active": true, "kinetic_energy": "Al 81%, Se 19%", "motion": "stretches Al–Se antisymmetrically"}, {"frequency_cm-1": 340, "symmetry": "A1 (∥ c)", "relative_intensity": 0, "raman_active": true, "kinetic_energy": "Al 80%, Se 17%", "motion": "stretches Al–Se antisymmetrically"}, {"frequency_cm-1": 347, "symmetry": "B1 (∥ a)", "relative_intensity": 66, "raman_active": true, "kinetic_energy": "Al 79%, Se 20%", "motion": "stretches Al–Se antisymmetrically"}, {"frequency_cm-1": 357, "symmetry": "A2", "relative_intensity": null, "raman_active": true, "kinetic_energy": "Al 80%, Se 19%", "motion": "stretches Al–Se antisymmetrically"}, {"frequency_cm-1": 379, "symmetry": "A1 (∥ c)", "relative_intensity": 100, "raman_active": true, "kinetic_energy": "Al 85%", "motion": "stretches Al–Se antisymmetrically"}, {"frequency_cm-1": 390, "symmetry": "B2 (∥ b)", "relative_intensity": 0, "raman_active": true, "kinetic_energy": "Al 85%", "motion": "stretches Al–Se antisymmetrically"}]}, "ground_state": {"method": "r²SCAN+rVV10", "program": "dft", "energy_above_hull_meV_per_atom": 2, "magnetic_order": "none"}, "notes_on_the_results": {"notes": ["The second strongest line, at 192 cm⁻¹, is 91% as strong as the strongest, so a small error could make them change places.", "The Born charges, as means over directions and each element's atoms, are 3.72 for Y, 2.47 for Al and −2.27 for Se. A line's dipole needn't follow from the mean Born charges, since their principal values run from 2.14 to 3.09 for Al and from −3.09 to −1.75 for Se."]}, "run_times": {"this_property": ["r²SCAN+rVV10 finite-difference Γ-point phonons with their ground state (20 atoms, 32 k-points): 5.3 min on 16 vCPUs (Intel Xeon).", "r²SCAN DFPT permittivity and Born charges with their ground state (20 atoms, 32 k-points, 150-point k-mesh for the density and further k-points of its own for the field's response): 9 s on one H100 GPU.", "Together these used 85 vCPU-minutes and 9 s of an H100."]}}